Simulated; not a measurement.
{"formula": "GaNbS2", "space_group": "P-6m2", "property": "plasma frequency and Fermi velocity", "method": {"name": "r²SCAN", "program": "The DFT code and BoltzTraP2 26.3.1", "known_error": "In our tests on 28 metals, its plasma frequencies missed the measured ones by 13% in the median and were mostly too high, most of all in the magnets Fe and FeSn, at 1.7 and 2.6 times the measured."}, "notes": ["BoltzTraP2 interpolated the bands from 525 irreducible k-points. The sums over the Fermi surface are at 300 K, without spin–orbit coupling. The plasma frequency is Drude's, unscreened. All electrons are taken to have one mean free path λ, which isn't calculated. Correlations that make electrons heavier are left out."], "structure": {"cell": {"a": 3.348, "c": 7.627}, "sites": [["Ga", "1a", 0, 0, 0], ["Nb", "1b", 0, 0, 0.5], ["S", "2h", "1/3", "2/3", 0.2934]], "relaxed_in": "r²SCAN", "starting_structure": "a calculated one from the Alexandria database"}, "values": {"plasma_frequency_eV": 2.11, "rms_fermi_velocity_1e5_m_per_s": 5.41, "resistivity_times_mean_free_path_1e-16_ohm_m2": 60.1}, "ground_state": {"method": "r²SCAN", "program": "dft", "energy_above_hull_meV_per_atom": 133, "magnetic_order": "none"}, "notes_on_the_results": {"notes": ["On their own k-mesh, these sums have 0.11 states per eV and atom at the Fermi level.", "The resistivity times λ is 62.8 × 10⁻¹⁶ Ω m² in the ab plane and 55.3 along c, with a harmonic mean of 60.1."]}, "run_times": {"this_property": ["r²SCAN single point with band energies, 5 runs (4 atoms, 720 k-points): from 9 s (bands at 96 k-points) to 24 s (bands at 320 k-points) on 4 vCPUs, summing to 70 s.", "BoltzTraP2, band interpolation and Boltzmann transport, 3 runs (4 atoms, 2 bands): from 4 s (96 irreducible k-points) to 5 s (525 irreducible k-points) on 4 vCPUs (Intel Xeon), summing to 13 s.", "Together these used 5.5 vCPU-minutes."]}}